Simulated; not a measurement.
{"formula": "Li3Al2", "space_group": "R-3m", "property": "relaxed structure and ground state", "method": {"name": "HSEsol", "program": "dft", "in_general": "The crystal is relaxed with density functional theory in a plane-wave PAW code, using HSEsol, a hybrid of PBEsol with a quarter of exact exchange at short range, with spin. DFT starts from a learned potential's guess (PET-MAD or PET-OMat) where that lies near the starting structure, and from the starting structure too where the guess goes far. A few collinear magnetic orders are tried wherever a moment survives, and the relaxation keeps the starting symmetry unless such an order lowers it. All this is at 0 K, for perfectly ordered crystals, without zero-point energy, spin–orbit coupling, a Hubbard U or long-range dispersion forces. Here r²SCAN relaxes each crystal first and searches its magnetic orders. HSEsol then relaxes it again on a coarser k-mesh, and its energy is corrected to the usual mesh by the change that r²SCAN shows between the two. In HSE06, where we tested it, that leaves an error of about 2 meV per atom in an insulator, and up to 20 in a metal. Where both functionals give a crystal no moments and a gap of over 0.15 eV, and r²SCAN shows that the coarser mesh displaces its structure, that is corrected in the same way.", "caveats": ["HSEsol keeps HSE06's screening length, which HSE06's authors chose partly by its agreement with 13 solids' measured band gaps."]}, "notes": ["HSEsol began from r²SCAN's result, and ran on a coarser k-mesh. Its energy is corrected to the usual mesh by the change that r²SCAN shows between the two, which in a metal leaves it uncertain by 5 to 20 meV per atom."], "structure": {"cell": {"a": 4.415, "c": 14.113}, "sites": [["Li", "3a", 0, 0, 0], ["Li", "6c", 0, 0, 0.4033], ["Al", "6c", 0, 0, 0.197]], "relaxed_in": "HSEsol", "starting_structure": "a calculated one from the Materials Project", "before_relaxation": {"space_group": "R-3m", "cell": {"a": 4.434, "c": 14.119}, "sites": [["Li", "3a", 0, 0, 0], ["Li", "6c", 0, 0, 0.4022], ["Al", "6c", 0, 0, 0.1964]]}}, "values": {"volume_Å3_per_atom": 15.89, "density_g_per_cm3": 1.56, "formation_energy_eV_per_atom": -0.206, "band_gap_eV": 0.0, "magnetic_order": "none"}, "notes_on_the_results": {"notes": ["Relaxed Li₃Al₂: space group R-3m, 5 atoms in the primitive cell, 15.89 Å³ per atom, 1.56 g/cm³", "Neighbours: Li1 has 6 Li at 2.73 Å and 8 Al (2 at 2.78 and 6 at 3.19 Å). Li2 has 7 Al (3 at 2.72, 1 at 2.91 and 3 at 3.12 Å) and 7 Li (4 at 2.73 and 3 at 3.23 Å). Al has 3 Al at 2.69 Å and 11 Li at 2.72 to 3.19 Å.", "Formation energy: −0.206 eV per atom, from bcc Li (space group Im-3m) and fcc Al (space group Fm-3m).", "Magnetism: no moments.", "r²SCAN had relaxed the crystal to 16.18 Å³ per atom.", "Band gap (HSEsol): none, so it is a metal."]}, "run_times": {"this_calculation": ["r²SCAN single point, 6 runs (5 atoms): from 3 s (100 k-points, spin-polarised) to 5 s (11×11×11 k-mesh) on 4 vCPUs, summing to 22 s.", "r²SCAN relaxation (5 atoms, 675 k-points, 5 steps): 5 s on 4 vCPUs (AMD EPYC).", "r²SCAN relaxation (5 atoms, 11×11×11 k-mesh, 4 steps): 6 s on 16 vCPUs (AMD EPYC).", "HSEsol relaxation (5 atoms, 196 k-points, 4 steps): 55 s on 16 vCPUs (Intel Xeon).", "Together these used 18 vCPU-minutes."]}}